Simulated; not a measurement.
{"material": "amorphous SiO₂/largely crystalline HfO₂ with an oxide layer of 75% Gd and 25% Mg", "family": "dipole layers between amorphous silica and largely crystalline hafnia", "design": {"dopant": "Gd", "codopant": "Mg", "share": 25}, "added_cations_1e14_per_cm2": {"Gd": 5.44, "Mg": 1.81}, "method": "Learned potentials made this structure. NEP89 quenched the two films, and PET-MAD relaxed them, and then, with every mass set to 25 u, melted the middle of the stack at 5000 K, held it at 3200 K for 4.5 ps, cooled it to 1400 K in 9 ps and then to 100 K, and relaxed it. r²SCAN in VASP at 420 eV (PAW, Γ point, dipole correction) then relaxed it for up to 12 steps, towards 0.12 eV/Å. Atoms tagged 0 stayed where the potentials put them, and those tagged 2 moved as one body. A threshold shift is the vacuum step of a blank, which is the same stack with a layer of HfO₂, less this stack's. The learned potential is poor for open 4f shells, so it melted Y in place of Gd, and only the DFT relaxation tells the two apart. There Gd is trivalent, with its 4f electrons held in the core, so their levels are left out of the gap. Our DFT code has no PAW file of Eu, Gd or Yb with 4f in the core, so VASP calculated these cells. The undoped ones are our DFT code's.", "check_against_measurements": "This method missed its check: for six elements, differences between mean shifts were 0.32 V off, where 0.25 was allowed and predicting no change gives 0.44. That supports a large change's direction, and not its size. The other quantities are unchecked. Measured with Gd alone, in other stacks: about −0.35 V from a cap of unknown dose, though +0.11 V without the gate's silicon overlayer (Caraveo-Frescas et al., Applied Physics Letters, 2012).", "limits": "There is no silicon channel, gate metal or fixed charge, and the layer was put at the interface by hand. The potentials have no explicit long-range electrostatics. PET-MAD's energies favour large dipoles more than r²SCAN's do, so it probably exaggerates differences between layers. The slab's free faces can set its gap. The melt's height is fixed by an assumed volume for each oxide, which the added thickness mostly repeats.", "note": "This is one small glass. Its step scatters from glass to glass by 0.6 to 1.2 V, depending on the layer, so only the mean of many is a prediction. A state's shares are of its weight inside VASP's PAW spheres, and another division would give other shares.", "zero_of_the_shifts": "The blank only adds HfO₂ to HfO₂, which should shift nothing, yet its vacuum step lies 0.26 ± 0.05 V from that of the stack with no layer, for an unknown cause. So the zero of these shifts is unsure by about that much, and those from the blank were mostly more negative than the measured ones.", "threshold_shift_of_all_cells_V": {"mean": -0.456, "standard_error": 0.075, "cells": 126, "mean_from_the_stack_with_no_layer": -0.186}, "r2SCAN": {"vacuum_step_hafnia_less_silica_eV": 0.157, "slab_gap_eV": 3.817, "highest_filled_state_shares": {"Si": 0.0, "O": 0.95, "Hf": 0.05, "Mg": 0.0, "Gd": 0.0}, "lowest_empty_state_shares": {"Si": 0.36, "O": 0.56, "Hf": 0.0, "Mg": 0.0, "Gd": 0.07}, "threshold_shift_V": -2.179, "largest_force_left_eV_per_angstrom": 0.48, "dopants": {"Gd": {"effective_coordination_number": 4.92, "oxygen_bond_angstrom": 2.268, "share_of_its_oxygens_on_Si": 0.5, "share_of_its_oxygens_on_Hf": 0.5}, "Mg": {"effective_coordination_number": 4.68, "oxygen_bond_angstrom": 2.106, "share_of_its_oxygens_on_Si": 0.67, "share_of_its_oxygens_on_Hf": 0.44}}, "Si_O_Si_bridges": 40, "oxygens_on_one_Si": 15, "O_O_bonds": 0}, "structure_from_the_learned_potentials": {"cell_angstrom": [10.5, 10.5, 29.0], "elements": "Si O Si O Si O Si Si O O O Si O Si O O O Si O O O O Si O Si O O O O Si O O O O O O Si Si Si Si Si O O O O O Si O O O O O O O O O Si O O O Si Si O O O Si O Si O O Si Si O O Hf Hf O O Hf O Hf O O O O Hf Hf O Hf O Hf O O Hf O O O O O Hf O Hf O O O O Hf O O O O Hf O O Hf O O Hf Hf O O Hf O Hf Hf O Hf O O O Hf O O O Hf O O O O O O Hf Hf O O O Mg O Gd Gd O Mg O Gd O Gd O Gd O O Gd O O", "tags": "0101000011111101111111011001100100101110100001111000001000010100110100101212211221211221122211122111212111112212111122111222121212212212221212221111111111111111111", "positions_angstrom": [[3.743, 9.258, 7.265], [5.664, 4.579, 12.846], [0.996, 9.025, 6.423], [2.14, 10.06, 12.884], [5.669, 6.847, 7.431], [3.729, 0.395, 7.478], [1.188, 6.043, 6.104], [9.689, 3.949, 5.872], [7.372, 9.552, 12.141], [2.743, 0.461, 15.243], [8.198, 4.38, 12.168], [8.822, 1.169, 9.374], [1.433, 7.179, 10.096], [1.213, 5.743, 10.879], [6.398, 7.084, 8.856], [4.606, 9.727, 13.81], [5.582, 1.044, 10.824], [6.205, 3.359, 16.216], [0.401, 4.7, 9.884], [8.903, 10.268, 10.085], [6.886, 5.992, 10.886], [0.386, 1.19, 11.876], [3.985, 4.706, 6.225], [8.395, 1.597, 13.046], [3.31, 0.321, 13.735], [5.349, 4.508, 5.299], [6.988, 3.467, 7.133], [9.001, 2.316, 10.509], [10.295, 3.402, 12.914], [10.188, 5.199, 8.538], [9.614, 4.097, 7.5], [10.105, 9.238, 12.178], [8.946, 6.193, 8.823], [3.477, 3.138, 6.464], [0.061, 5.963, 12.047], [4.702, 2.614, 8.545], [6.696, 4.593, 11.602], [5.542, 8.737, 14.839], [5.68, 2.2, 9.801], [4.295, 1.884, 7.161], [9.568, 2.116, 12.087], [2.595, 9.152, 6.116], [4.532, 5.652, 7.476], [8.241, 4.316, 5.167], [0.747, 9.041, 8.034], [2.503, 5.048, 11.49], [9.592, 4.918, 12.816], [8.54, 7.856, 10.546], [6.657, 3.366, 17.825], [8.18, 1.117, 6.129], [0.695, 7.567, 5.757], [9.844, 1.242, 8.138], [0.072, 10.287, 5.935], [0.232, 5.026, 5.286], [1.512, 9.772, 10.388], [2.716, 5.594, 5.7], [6.854, 4.629, 5.982], [5.634, 1.477, 6.348], [7.288, 1.22, 8.54], [6.283, 3.54, 10.42], [9.772, 1.103, 6.487], [8.68, 9.235, 11.333], [5.046, 8.304, 6.928], [3.22, 8.6, 8.658], [4.823, 8.759, 16.312], [7.715, 6.767, 9.738], [6.85, 6.189, 6.491], [1.707, 8.587, 9.307], [0.929, 5.877, 7.715], [10.278, 2.436, 5.688], [0.916, 10.163, 11.84], [7.044, 1.832, 7.044], [1.321, 6.58, 18.034], [3.016, 3.089, 21.82], [2.799, 9.509, 16.516], [1.767, 6.581, 23.407], [5.87, 4.836, 23.83], [6.829, 4.807, 19.901], [2.687, 10.091, 19.776], [0.62, 4.832, 23.833], [1.767, 3.084, 23.406], [4.071, 1.298, 20.157], [8.265, 3.083, 21.821], [6.901, 1.384, 19.735], [5.645, 1.889, 15.972], [9.679, 8.331, 22.302], [7.017, 3.084, 23.407], [0.163, 4.712, 16.439], [2.717, 3.016, 19.694], [0.622, 8.332, 23.827], [4.429, 8.336, 22.302], [5.544, 10.085, 22.017], [4.166, 4.988, 20.162], [5.316, 4.94, 18.484], [4.1, 3.23, 18.276], [0.622, 1.334, 23.829], [8.264, 6.587, 21.82], [9.404, 1.401, 20.111], [10.07, 8.292, 16.366], [5.446, 8.332, 18.437], [3.063, 4.837, 23.779], [7.948, 6.582, 19.732], [0.293, 6.58, 22.017], [4.028, 6.596, 18.003], [4.171, 8.284, 20.102], [1.596, 8.331, 19.874], [7.941, 10.098, 19.737], [9.323, 6.505, 18.31], [0.295, 3.084, 22.016], [3.013, 10.083, 21.819], [9.366, 8.302, 20.166], [9.68, 4.832, 22.303], [1.662, 4.844, 19.9], [9.386, 4.757, 20.173], [0.056, 1.379, 18.358], [1.547, 1.225, 19.856], [8.314, 1.337, 23.778], [1.766, 10.082, 23.404], [0.047, 8.204, 18.429], [2.428, 7.82, 15.679], [1.392, 9.987, 17.901], [9.68, 1.334, 22.303], [5.871, 1.334, 23.832], [7.015, 6.585, 23.405], [8.005, 3.116, 19.682], [3.064, 8.334, 23.777], [2.731, 6.596, 19.653], [3.064, 1.336, 23.772], [6.772, 9.906, 17.925], [8.311, 4.835, 23.775], [4.429, 4.835, 22.303], [9.279, 3.108, 18.104], [8.315, 8.334, 23.779], [8.264, 10.085, 21.821], [0.174, 4.806, 18.468], [5.543, 3.084, 22.018], [3.014, 6.584, 21.82], [5.872, 8.337, 23.829], [7.427, 3.781, 15.239], [0.291, 10.083, 22.017], [6.836, 8.374, 19.972], [4.432, 1.334, 22.301], [7.018, 10.084, 23.408], [5.543, 6.586, 22.015], [9.354, 5.5, 14.276], [3.895, 1.716, 13.186], [6.528, 5.452, 14.516], [6.55, 6.646, 18.143], [6.376, 0.656, 12.993], [5.344, 1.34, 18.196], [9.369, 10.036, 18.323], [3.894, 6.39, 15.786], [1.295, 3.003, 18.191], [8.609, 9.887, 16.248], [2.634, 5.293, 14.656], [0.697, 6.495, 15.42], [9.827, 1.216, 16.311], [9.498, 3.231, 15.522], [3.968, 10.02, 18.187], [5.286, 4.748, 16.128], [3.415, 4.088, 13.159], [6.921, 9.584, 14.831], [5.556, 7.15, 14.531]]}, "structure_after_r2SCAN": {"cell_angstrom": [10.5, 10.5, 29.0], "elements": "Si O Si O Si O Si Si O O O Si O Si O O O Si O O O O Si O Si O O O O Si O O O O O O Si Si Si Si Si O O O O O Si O O O O O O O O O Si O O O Si Si O O O Si O Si O O Si Si O O Hf Hf O O Hf O Hf O O O O Hf Hf O Hf O Hf O O Hf O O O O O Hf O Hf O O O O Hf O O O O Hf O O Hf O O Hf Hf O O Hf O Hf Hf O Hf O O O Hf O O O Hf O O O O O O Hf Hf O O O Mg O Gd Gd O Mg O Gd O Gd O Gd O O Gd O O", "tags": "0101000011111101111111011001100100101110100001111000001000010100110100101212211221211221122211122111212111112212111122111222121212212212221212221111111111111111111", "positions_angstrom": [[3.743, 9.258, 7.265], [5.888, 4.272, 12.714], [0.996, 9.025, 6.423], [2.076, 9.943, 12.893], [5.669, 6.847, 7.431], [3.729, 0.395, 7.478], [1.188, 6.043, 6.104], [9.689, 3.949, 5.872], [7.402, 9.746, 12.018], [2.836, 0.257, 15.212], [8.408, 4.325, 11.695], [8.819, 1.062, 9.354], [1.474, 7.157, 10.087], [1.325, 5.698, 10.852], [6.398, 7.084, 8.856], [4.562, 9.546, 13.618], [5.612, 1.174, 10.859], [6.23, 3.161, 15.916], [0.408, 4.705, 9.884], [8.955, 10.098, 9.914], [6.809, 5.999, 10.905], [0.429, 1.182, 11.897], [3.985, 4.706, 6.225], [8.5, 1.584, 13.152], [3.309, 0.159, 13.669], [5.349, 4.508, 5.299], [6.988, 3.467, 7.133], [8.974, 2.135, 10.54], [10.289, 3.407, 12.891], [10.188, 5.199, 8.538], [9.614, 4.097, 7.5], [10.076, 9.231, 12.145], [8.946, 6.193, 8.823], [3.477, 3.138, 6.464], [0.263, 5.9, 12.121], [4.702, 2.614, 8.545], [6.813, 4.508, 11.428], [5.488, 8.489, 14.579], [5.754, 2.215, 9.74], [4.295, 1.884, 7.161], [9.591, 2.088, 12.089], [2.595, 9.152, 6.116], [4.532, 5.652, 7.476], [8.241, 4.316, 5.167], [0.747, 9.041, 8.034], [2.637, 4.955, 11.332], [9.575, 4.913, 12.648], [8.51, 7.774, 10.634], [6.534, 3.02, 17.543], [8.18, 1.117, 6.129], [0.695, 7.567, 5.757], [9.844, 1.242, 8.138], [0.072, 10.287, 5.935], [0.232, 5.026, 5.286], [1.499, 9.764, 10.375], [2.716, 5.594, 5.7], [6.854, 4.629, 5.982], [5.634, 1.477, 6.348], [7.288, 1.22, 8.54], [6.433, 3.58, 10.151], [9.772, 1.103, 6.487], [8.67, 9.216, 11.275], [5.046, 8.304, 6.928], [3.22, 8.6, 8.658], [4.753, 8.412, 16.048], [7.693, 6.734, 9.761], [6.85, 6.189, 6.491], [1.711, 8.572, 9.308], [0.929, 5.877, 7.715], [10.278, 2.436, 5.688], [0.895, 10.132, 11.828], [7.044, 1.832, 7.044], [1.219, 6.274, 17.724], [2.84, 2.753, 21.51], [2.716, 9.178, 16.299], [1.591, 6.245, 23.096], [5.694, 4.5, 23.52], [6.692, 4.467, 19.59], [2.565, 9.763, 19.488], [0.444, 4.496, 23.523], [1.591, 2.747, 23.096], [3.932, 0.972, 19.838], [8.089, 2.747, 21.51], [6.78, 1.059, 19.4], [5.825, 1.669, 15.47], [9.503, 7.995, 21.992], [6.841, 2.748, 23.097], [0.07, 4.429, 16.113], [2.586, 2.703, 19.386], [0.446, 7.996, 23.517], [4.253, 7.999, 21.992], [5.368, 9.749, 21.707], [4.013, 4.649, 19.852], [5.189, 4.606, 18.181], [3.973, 2.903, 17.966], [0.446, 0.998, 23.519], [8.088, 6.251, 21.51], [9.254, 1.071, 19.831], [10.083, 8.014, 16.114], [5.338, 7.99, 18.181], [2.887, 4.501, 23.468], [7.826, 6.238, 19.428], [0.117, 6.244, 21.707], [3.925, 6.284, 17.722], [4.03, 7.945, 19.822], [1.471, 7.999, 19.6], [7.81, 9.763, 19.444], [9.22, 6.188, 18.018], [0.119, 2.748, 21.706], [2.837, 9.747, 21.509], [9.218, 7.957, 19.875], [9.504, 4.496, 21.993], [1.523, 4.522, 19.564], [9.243, 4.422, 19.851], [-0.037, 1.029, 18.134], [1.426, 0.905, 19.597], [8.138, 1.001, 23.468], [1.59, 9.746, 23.094], [-0.055, 7.876, 18.18], [2.4, 7.576, 15.321], [1.306, 9.676, 17.664], [9.504, 0.998, 21.992], [5.695, 0.998, 23.522], [6.839, 6.248, 23.095], [7.883, 2.79, 19.379], [2.888, 7.998, 23.467], [2.602, 6.266, 19.351], [2.888, 1.0, 23.462], [6.667, 9.556, 17.66], [8.135, 4.499, 23.465], [4.253, 4.499, 21.993], [9.172, 2.749, 17.798], [8.139, 7.998, 23.468], [8.088, 9.749, 21.511], [0.05, 4.488, 18.139], [5.367, 2.748, 21.708], [2.838, 6.248, 21.51], [5.696, 8.001, 23.519], [7.52, 3.696, 15.127], [0.115, 9.747, 21.706], [6.708, 8.033, 19.695], [4.256, 0.998, 21.991], [6.842, 9.748, 23.097], [5.367, 6.25, 21.705], [9.0, 5.623, 13.94], [3.868, 1.554, 13.111], [6.823, 5.379, 14.32], [6.442, 6.312, 17.857], [6.301, 0.729, 13.073], [5.229, 1.01, 17.865], [9.271, 9.7, 18.077], [3.903, 6.167, 15.535], [1.174, 2.667, 17.897], [8.573, 9.561, 15.956], [2.64, 5.037, 14.465], [0.672, 6.24, 15.13], [9.9, 0.809, 16.092], [9.478, 2.804, 15.314], [3.882, 9.648, 17.93], [5.227, 4.472, 15.875], [3.568, 3.911, 13.006], [6.843, 9.356, 14.608], [5.579, 6.915, 14.226]]}, "run_times": ["melt and quench of 2 cells with the learned potential PET-MAD, 64 runs (163 atoms): 2,871 to 4,697 s each on 4 vCPUs (AMD EPYC).", "r²SCAN relaxation in VASP, 126 runs (163 atoms): 988 to 4,144 s each on 16 vCPUs (AMD EPYC, Intel Xeon).", "HSE06 single point in VASP, 4 runs (163 atoms): 1,244 to 1,640 s each on 16 vCPUs (AMD EPYC, Intel Xeon)."]}